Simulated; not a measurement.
{"formula": "RbSc(AsO4)F", "space_group": "Pna2_1", "property": "refractive index and optical absorption", "method": {"name": "r²SCAN by independent particles, moved to HSE06's gap, without excitons, local fields, phonons or spin–orbit coupling", "program": "dft", "known_error": "In our tests on 54 crystals with direct gaps over 1.2 eV, it missed the refractive index measured below the gap by 3% on average, while Abbe numbers were about a quarter too high, and absorption near the edge was often only half the measured."}, "notes": ["The onsets share the error of HSE06's gap. In our tests on 19 crystals other than halides to which it gave over 6 eV, HSE06 missed the measured gap, mostly an edge of absorption, by 0.65 eV on average, and was usually too narrow.", "The remaining notes are on the crystal's structure and ground state.", "The gap in r²SCAN is typically 20 to 30% too narrow, by our tests."], "values": {"refractive_index_at_long_wavelengths": 1.63, "electronic_permittivity": 2.66, "refractive_index_at_589_nm": 1.65, "refractive_index_at_589_nm_by_polarisation": {"along a": 1.65, "along b": 1.66, "along c": 1.64}, "birefringence_at_long_wavelengths": 0.013, "birefringence_at_589_nm": 0.014, "abbe_number": 52, "onset_of_direct_absorption_at_1_per_μm_eV": 6.57, "onset_above_band_gap_eV": 0.28, "onset_of_direct_absorption_at_10_per_μm_eV": 7.03, "direct_absorption_at_589_nm_per_μm": 0, "efficiency_of_an_ideal_solar_cell_0.5_μm_thick_by_direct_absorption_percent": 0.0}, "structure": {"cell": {"a": 13.701, "b": 6.806, "c": 11.279}, "sites": [["Rb", "4a", 0.1064, 0.197, 0], ["Rb", "4a", 0.1242, 0.7718, 0.2578], ["Sc", "4a", 0.1118, 0.4938, 0.5578], ["Sc", "4a", 0.2465, 0.7509, 0.808], ["As", "4a", 0.0008, 0.3237, 0.3067], ["As", "4a", 0.1832, 0.9967, 0.5541], ["O", "4a", 0.0098, 0.534, 0.6845], ["O", "4a", 0.0145, 0.4829, 0.4202], ["O", "4a", 0.0985, 0.8173, 0.8265], ["O", "4a", 0.102, 0.1864, 0.2889], ["O", "4a", 0.114, 0.1951, 0.5821], ["O", "4a", 0.1123, 0.8002, 0.5247], ["O", "4a", 0.2417, 0.4509, 0.1697], ["O", "4a", 0.2434, 0.5322, 0.9351], ["F", "4a", 0.2254, 0.5386, 0.6785], ["F", "4a", 0.2238, 0.4677, 0.4292]], "relaxed_in": "r²SCAN", "starting_structure": "a calculated one from the Materials Project"}, "ground_state": {"method": "r²SCAN", "program": "dft", "energy_above_hull_meV_per_atom": 0, "magnetic_order": "none"}, "notes_on_the_results": {"notes": ["Every transition is moved up by 1.18 eV, which makes the least direct gap 6.31 eV, as in HSE06. The band gap in HSE06 is 6.28 eV, and without phonons nothing is absorbed between the two.", "The transition across r²SCAN's least direct gap, at Γ, is forbidden or nearly so: its Kane energy 2|p|²/m is under 0.01 eV. The first transition at that point whose mean Kane energy is 1 eV or more lies 0.75 eV higher.", "The polarisations' onsets lie close together: their spread, from where one reaches 1 per μm to where all do, is 0.08 eV.", "Up to 13 eV, the mean ε₂, smoothed by 0.1 eV, has peaks of 2.7 at 7.6 eV and 2.6 at 11.0 eV."]}, "run_times": {"this_property": ["HSE06 single point with band energies (64 atoms, 4 k-points, bands at 7 k-points): 2.0 min on 32 vCPUs (Intel Xeon).", "r²SCAN single point with independent-particle optics (64 atoms, 16 k-points, 516 bands, k·p interpolation between the k-points): 4.6 min on 16 vCPUs (Intel Xeon).", "r²SCAN single point with independent-particle optics (64 atoms, 16 k-points, 1 k-point for the optics, 169 empty bands): 2.9 min on 16 vCPUs (Intel Xeon).", "Together these used 3.1 vCPU-hours."]}}